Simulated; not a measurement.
{"formula": "PbO2", "space_group": "Pbcn", "property": "a calculation that gave no result", "of": {"calculation": "the Boltzmann equation for a metal", "settings": {"spin-orbit": false, "functional": "r2SCAN"}}, "method": {"name": "An attempt at harmonic phonons and their coupling to the electrons by linear response in r²SCAN, without spin–orbit coupling, and then at the Boltzmann equation", "program": "dft"}, "caution": "The crystal's structure or ground state is in some doubt; see the notes after the results.", "structure": {"cell": {"a": 5.044, "b": 5.949, "c": 5.479}, "sites": [["Pb", "4c", 0, 0.179, 0.25], ["O", "8d", 0.2325, 0.0958, 0.5722]], "relaxed_in": "r²SCAN", "starting_structure": "a measured one from the Crystallography Open Database"}, "ground_state": {"method": "r²SCAN", "program": "dft", "energy_above_hull_meV_per_atom": 0, "magnetic_order": "none"}, "notes_on_the_results": {"notes": ["No value is given. The calculation couldn't be completed. There were 2 runs, in which the phonons' mesh, the k-points and the Fermi surface's mesh stood for supercells of the following widths. At 12, 35 and 94 Å, the run couldn't be completed. At 15, 30 and 101 Å, the same happened.", "The remaining notes are on the crystal's structure and ground state.", "The ground state's bands, in r²SCAN, touch or overlap only slightly, and that functional can close a real gap."]}, "run_times": {"this_calculation": ["r²SCAN single point, 2 runs (12 atoms): 6 s (54 k-points) and 20 s (504 k-points) on 4 vCPUs (Intel Xeon).", "r²SCAN relaxation (12 atoms, 240 k-points, 2 steps): 4 s on 16 vCPUs (AMD EPYC).", "r²SCAN DFPT electron–phonon coupling with its ground state, Boltzmann resistivity and Eliashberg equations, stopped by an error, 2 runs (12 atoms): 27 min (216 k-points, 8-point q-mesh) and 1.9 h (6×6×6 k-mesh, 3×3×3 q-mesh) on 60 vCPUs (Intel Xeon).", "Together these used 143 vCPU-hours."]}}